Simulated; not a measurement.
{"formula": "RbCd2ScBr8", "space_group": "C2/m", "property": "effective masses", "method": {"name": "r²SCAN+rVV10 without spin–orbit coupling or phonons, as the bare bands' conductivity masses, averaged over each edge's carriers at 300 K", "program": "The DFT code and BoltzTraP2 26.3.1", "known_error": "We have no test on bands as narrow as its holes', whose masses depend strongly on the functional, and whose real carriers often hop as small polarons, while in our tests the electrons' masses of 12 semiconductors were 8% off HSE06's."}, "notes": ["A carrier's mass is the harmonic mean over directions.", "The distance to the next band is the least at one k-point, among the states within 0.1 eV of the edge.", "Coordinates of k are in the reciprocal axes of the conventional cell.", "The remaining notes are on the crystal's structure and ground state.", "The gap of a halide in r²SCAN+rVV10 is typically 25 to 35% too narrow, by our tests."], "values": {"electron_mass_mₑ": 1.4, "electron_masses_by_direction_mₑ": {"along b": 0.77, "along a": 1.2, "normal to the ab plane": 14}, "electron_density_of_states_mass_mₑ": 1.7, "effective_density_of_conduction_states_at_300_K_per_cm3": 5.7e+19, "conduction_bottom_at": "zone-boundary point k = (1, 0, −0.5)", "distance_to_the_next_conduction_band_eV": 0.39, "hole_mass_mₑ": 4.0, "hole_masses_by_direction_mₑ": {"at 5° from [101]": 1.9, "at 12° from [10−1]": 7.5, "along b": 9.3}, "hole_density_of_states_mass_mₑ": 3.9, "effective_density_of_valence_states_at_300_K_per_cm3": 2e+20, "valence_top_at": "Γ", "distance_to_the_next_valence_band_eV": 0.0}, "structure": {"cell": {"a": 10.975, "b": 7.595, "c": 9.595, "beta": 98.55}, "sites": [["Rb", "2a", 0, 0, 0], ["Cd", "4i", 0.3757, 0, 0.7159], ["Sc", "2c", 0, 0, 0.5], ["Br", "4i", 0.2351, 0, 0.4713], ["Br", "4i", 0.3158, 0, 0.9585], ["Br", "8j", 0.0412, 0.2411, 0.7015]], "relaxed_in": "r²SCAN+rVV10", "starting_structure": "a calculated one from the Alexandria database"}, "ground_state": {"method": "r²SCAN+rVV10", "program": "dft", "energy_above_hull_meV_per_atom": 83, "magnetic_order": "none"}, "run_times": {"this_property": ["r²SCAN+rVV10 single point with band energies, 5 runs (12 atoms, 30 k-points): from 10 s (bands at 44 k-points) to 21 s (bands at 320 k-points) on 16 vCPUs (Intel Xeon), summing to 80 s.", "r²SCAN+rVV10 single point with band energies (12 atoms, 30 k-points, bands at 10 k-points): 10 s on 4 vCPUs (Intel Xeon).", "BoltzTraP2, band interpolation and Boltzmann transport (12 atoms, 6 bands, 482 irreducible k-points): 15 s on 4 vCPUs (AMD EPYC).", "Together these used 23 vCPU-minutes."]}}